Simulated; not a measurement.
{"formula": "Ag2CdO4", "space_group": "I4_1/a", "property": "point defect", "of": {"defect": "In on Cd's site"}, "method": {"name": "DD-RSH-CAM supercell at one k-point, with the atoms held where r²SCAN left them after a search in PBEsol, and corrected for its size", "program": "VASP 6.6.1, with our DFT code for the band gap and the permittivities, and pydefect 0.10.1 for the correction", "known_error": "Seventeen donors' levels were 0.19 eV from measured ones on average, but the six deeper than 0.1 eV were 0.4 off and the worst 1.7."}, "notes": ["Charges from +1 to −1 were calculated, in a supercell of 70 atoms whose images lie 10.0 Å apart. There, at one mean-value k-point, away from Γ, VASP relaxed ten defect structures with PBEsol, and then, with r²SCAN, the best at each charge that the defect held. A relaxation stops, often at its first step in the second functional, once it is predicted to gain under 4 meV more in the first or 8 meV in the second, and that gain is counted. One that runs out of steps may have up to 50 meV left. The size correction (after Kumagai and Oba) uses a static permittivity of 11.9 to 16.8 by axis.", "Only the nearest neighbours are listed, so longer bonds may be left out.", "In our tests on nine oxides of Zn, Cd or main-group metals, DD-RSH-CAM's gap was always wider than the measured one, by 0.7 eV on average. So this gap may be too wide, and levels may lie nearer one edge or both than is given.", "The remaining notes are on the crystal's structure and ground state.", "The gap of an oxide of Zn, Cd, In or tetravalent Sn in r²SCAN is often half the real one."], "caution": "Some of these results are doubtful; see the notes after them.", "values": {"host_band_gap_eV": 2.57, "stable_charges": [1, 0], "further_charges_may_be_stable": true, "transition_levels": [{"charges": "+1/0", "above_valence_band_eV": 2.19, "below_conduction_band_eV": 0.39}]}, "structure": {"origin_choice": 2, "cell": {"a": 5.874, "c": 10.033}, "sites": [["Ag", "8c", 0, 0, 0], ["Cd", "4b", 0, 0.25, 0.625], ["O", "16f", 0.1541, 0.0503, 0.8245]], "relaxed_in": "r²SCAN", "starting_structure": "a guess, made by putting other elements into another crystal's structure, and relaxing or resizing it with learned potentials"}, "ground_state": {"method": "r²SCAN", "program": "our DFT code", "energy_above_hull_meV_per_atom": 0, "magnetic_order": "none"}, "notes_on_the_results": {"notes": ["VASP then ran DD-RSH-CAM on two of the defect's structures and on the perfect cell, with the atoms held. Those are the states that were stable in r²SCAN or might become so, and the hybrid hasn't tested any other charge. The valence-band top is the perfect cell's highest level, moved by r²SCAN's step from its k-point to the true top, and the gap of 2.6 eV is DD-RSH-CAM's by our DFT code. DD-RSH-CAM's share of exact exchange falls from 100% at short range to 11% at long range, which is the inverse of the crystal's electronic permittivity, and is half way between at 0.3 Å.", "As the Fermi level rises through the gap, the defect's charge goes from +1 to 0. (+1/0) lies 2.19 eV above the valence-band top and 0.39 eV below the conduction-band bottom. No negative state was found to be stable in the gap (but no starting structure put a second electron into the first one's distortion).", "Counting from the valence-band top, the study from r²SCAN's energies, in HSE06's gap of 2.2 eV, has (+1/0) at 1.98 eV. That puts (+1/0) 0.17 eV below HSE06's conduction-band bottom. That study's energy at a charge of 0 isn't plain r²SCAN's, whose self-interaction tends to spread a carrier. The trapped electron's energy is taken from its orbital, as calculated in the same structure without that carrier. Not all of that study's levels are settled.", "At a charge of +1, it has 8 O at 2.29 to 2.44 Å, where Cd had 8 O at 2.40 to 2.49 Å. At a charge of 0, with one unpaired electron and 66% of the atoms' spin on one Ag and two O, it has 8 O at 2.23 to 2.46 Å, where Cd had 8 O at 2.40 to 2.49 Å.", "At a charge of −1 the extra electrons spread widely from each of the search's usual starting structures that settled in PBEsol, whose conduction band lies too low. So four distorted starting structures were relaxed again at a k-point where that band lies 0.27 eV higher. None gave a settled structure with those electrons localised in the gap. A DX centre isn't ruled out."]}, "run_times": {"this_property": ["Our DFT code, r²SCAN DFPT permittivity and Born charges with their ground state (14 atoms, 128 k-points, further k-points of its own for the field's response): 15 s on 16 vCPUs (AMD EPYC).", "Our DFT code, RPA@r²SCAN dielectric matrix at one q-point with its ground state (14 atoms, 4 k-points, 722 empty bands, 150 eV screening cutoff): 14 s on 16 vCPUs (AMD EPYC).", "Our DFT code, DD-RSH-CAM single point (14 atoms, 5×5×5 k-mesh): 71 s on 16 vCPUs (AMD EPYC).", "Our DFT code, DD-RSH-CAM's screened stand-in single point with band energies (14 atoms, 5×5×5 k-mesh, bands at 2 k-points): 2.1 min on 16 vCPUs (AMD EPYC).", "Our DFT code, r²SCAN single point (14 atoms, 4×4×4 k-mesh): 5 s on 4 vCPUs (AMD EPYC).", "Our DFT code, HSE06 single point with band energies (14 atoms, 5×5×5 k-mesh, bands at 2 k-points): 81 s on 16 vCPUs (AMD EPYC).", "Our DFT code, r²SCAN single point with band energies (14 atoms, 5×5×5 k-mesh, bands at 4 k-points): 9 s on 4 vCPUs (AMD EPYC).", "Our DFT code, r²SCAN DFPT Γ-point phonons, permittivity and Born charges with their ground state (14 atoms, 128 k-points, further k-points of its own for the field's response): 59 s on 16 vCPUs (AMD EPYC).", "pydefect, finite-size charge corrections, 17 runs: 2 to 4 s each on 4 vCPUs, summing to 45 s.", "Its runs, timed or not, include those on the perfect crystal, and the semilocal search for the defect's structures."]}}